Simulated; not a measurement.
{"formula": "PbTeO3", "space_group": "P4_1", "property": "point defect", "of": {"defect": "interstitial H"}, "method": {"name": "r²SCAN supercell at one k-point, searched from several starting structures in PBEsol, corrected for its size, and set against HSE06's band edges", "program": "VASP 6.6.1, with our DFT code for the band edges and the permittivity, and pydefect 0.10.1 for the correction"}, "notes": ["Charges from +1 to −1 were calculated, in a supercell of 80 atoms whose images lie 10.7 Å apart. There, at one mean-value k-point, away from Γ, VASP relaxed ten defect structures with PBEsol, and then, with r²SCAN, the best at each charge that the defect held. A relaxation stops, often at its first step in the second functional, once it is predicted to gain under 4 meV more in the first or 8 meV in the second, and that gain is counted. One that runs out of steps may have up to 50 meV left. The size correction (after Kumagai and Oba) uses a static permittivity of 22 to 28 by axis.", "Only its likeliest places were calculated, so a lower one may have been missed. Only the nearest neighbours are listed, so longer bonds may be left out. In such a compound of Pb, HSE06's gap may be too wide as well as too narrow, and the levels' depths err with it. The edges' error also passes into the formation energies of charged states, and of those with a shallow or localised carrier.", "The remaining notes are on the crystal's structure and ground state.", "The gap in r²SCAN is typically 20 to 30% too narrow, by our tests.", "With spin–orbit coupling a gap in r²SCAN is usually too narrow, so it needn't be nearer the real one than the gap without."], "caution": "Some of these results are doubtful; see the notes after them.", "structure": {"cell": {"a": 5.363, "c": 11.998}, "sites": [["Pb", "4a", 0.2442, 0.2441, 0], ["Te", "4a", 0.2497, 0.2562, 0.4913], ["O", "4a", 0.018, 0.6143, 0.3387], ["O", "4a", 0.0634, 0.8801, 0.9521], ["O", "4a", 0.1215, 0.4773, 0.5976]], "relaxed_in": "r²SCAN", "starting_structure": "a calculated one from the Materials Project"}, "values": {"host_band_gap_eV": 3.82, "stable_charges": null, "transition_levels": [{"charges": "+1/0", "above_valence_band_eV": null, "below_conduction_band_eV": null}, {"charges": "0/-1", "above_valence_band_eV": null, "below_conduction_band_eV": null}], "formation_energy_with_fermi_level_at_valence_band_top_eV": {"+1": -1.67, "0": null, "-1": 4.49}, "formation_energy_with_fermi_level_in_mid_gap_eV": 0.24, "growth_for_these_energies": {"favours_the_defect": "most", "chemical_potentials_from_elements_at_0_K_eV": {"H": -0.72}, "in_equilibrium_with": ["solid H₂O from the Materials Project", "solid PbTe from the Materials Project"]}, "unpaired_electrons": {"+1": 0, "0": 1, "-1": 0}}, "ground_state": {"method": "r²SCAN", "program": "our DFT code", "energy_above_hull_meV_per_atom": 0, "magnetic_order": "none"}, "notes_on_the_results": {"notes": ["Aligned by the mean electrostatic potential, HSE06's valence-band top lies 0.46 eV below r²SCAN's, and its conduction-band bottom 0.20 eV above r²SCAN's, whose gap is 3.16 eV with the supercell's settings. These values leave out spin–orbit coupling, which narrows the ground state's gap by 0.19 eV. Unless it is said below, a deep level stays put while those edges move, so its depth changes by that edge's shift.", "The charges' crossing (+1/−1) lies 3.08 eV above the valence-band top.", "At a charge of +1, it has 1 O at 1.00 Å. At a charge of −1, it has 1 Te at 1.91 Å and 1 Pb at 2.28 Å. At a charge of 0 the defect has the localised electron. 40% of its orbital is on one Te, with 38% in all on three O nearby. The Te's 3 bonds to O, of 1.87 to 1.90 Å, lengthen by between 0.02 and 0.18 Å. At one O, the angle between its two bonds closes from 134° to 109°. Another bond of 2.57 Å, between one O and one Te, shortens by 0.44 Å.", "The following capture's numbers are only for information, and aren't settled, since the energy of one of its two charges isn't. At a charge of 0 the defect can capture a hole from the valence-band top, which frees 2.96 eV. The atoms then move, by 6.3 amu^½ Å in mass-weighted distance, and give 1.70 eV to phonons, so the emission peaks at 1.27 eV. Of that relaxation, 0.25 eV is the correction for the cell's size, mostly for the ions' polarisation beyond it. The motion and its forces are only those within the cell. By the forces that set off that motion, the phonons' mean energy is 38 meV, and so the Huang–Rhys factor is 45. That makes the band 0.60 eV wide at half its height in the cold, and 0.76 eV at 300 K. The two states' parabolas cross 0.24 eV up, which is the classical barrier to capture without light. Any error in HSE06's gap passes into these energies.", "At a charge of 0 the electron is loosely trapped. In our tests such ones came out up to 1.1 eV deeper than in HSE06, so that charge's energy and levels aren't settled.", "These numbers aren't settled, and are only for information. The charges that came out stable are +1, 0 and −1. With the Fermi level at the valence-band top, the formation energy came out at 1.29 eV at a charge of 0. A localised carrier's energy is from an orbital of the distorted cell without it, and moves with its band edge from r²SCAN to HSE06. Counted from the valence-band top, the runs put the level (+1/0) at 2.96 eV and the level (0/−1) at 3.20 eV.", "H₂ and O₂ are taken as no richer than at 1000 K and 1 bar, and all else is at 0 K. Steam and hydrogen's other gaseous compounds are counted only as solids at 0 K, so in a crystal that hydrogen reduces easily the true formation energy is higher. With the Fermi level less than 1.67 eV above the valence-band top its energy is below zero, so it would form until it had pushed the Fermi level back."], "on_the_method": {"known_error": "This sort of defect wasn't checked systematically, but donors' levels deeper than 0.1 eV were 0.4 eV from measured ones on average, and anion vacancies' 0.6 eV; formation energies were 0.5 eV off for Schottky and Frenkel pairs, nearly all in halides, and a like calculation of neutral oxygen vacancies was 0.8 eV off."}}, "run_times": {"this_property": ["Our DFT code, r²SCAN single point (20 atoms, 36 k-points): 16 s on 4 vCPUs (Intel Xeon 6975P-C).", "Our DFT code, HSE06 single point with band energies (20 atoms, 16 k-points, bands at 3 k-points): 86 s on 16 vCPUs (Intel Xeon).", "Our DFT code, r²SCAN single point with band energies (20 atoms, 64 k-points, bands at 4 k-points): 12 s on 4 vCPUs (AMD EPYC 9R45).", "Our DFT code, r²SCAN DFPT Γ-point phonons, permittivity and Born charges with their ground state (20 atoms, 36 k-points, further k-points of its own for the field's response): 4.5 min on 4 vCPUs (Intel Xeon Platinum 8375C).", "pydefect, finite-size charge corrections, 19 runs: 2 to 5 s each on 4 vCPUs (AMD EPYC), summing to 54 s.", "Its runs, timed or not, include those on the perfect crystal, and any on an element, but not those behind its hull of competing phases."]}}